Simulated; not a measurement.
{"material": "P6₃/mmc AuSn(10-10) on Fd-3m NdPt₂(100)", "family": "joints between two conductors", "design": {"substrate": "NdPt2", "film": "AuSn", "fit": 1}, "method": "One abrupt interface between two stoichiometric slabs in vacuum, at 0 K, with the film strained to the substrate. Indices are on the axes of each space group's standard setting. Each crystal was relaxed beforehand in r²SCAN+rVV10 in VASP. The learned potential PET-MAD ranked its faces and endings, and with D3 chose the arrangement, and but for magnetic metals and some other magnets set the film's thinning and inner displacements and each slab's far face, which DFT holds as they are. r²SCAN+rVV10 in our DFT code (PAW, 480 eV, dipole correction) relaxed up to 6 Å on each side of the interface, and the same atoms of each slab alone, for up to three pairs of endings. The values are those of the pair with the highest work of separation less the cost of its two cuts, which is the potential's less what the bare slabs gain in DFT.", "check_against_measurements": {"summary": "The works were compared with published values for 30 pairs. The 6 pairs of solid elements, whose values rest on estimated surface energies, were 0.27 J/m² off (root mean square), but the 24 of a metal on a carbide, nitride or boride, mostly measured as liquid drops and then raised by 28% (the median by which the solid metals' calculated surface energies exceed their liquids' measured surface tensions), were 1.3 J/m² too high on average, and their differences hardly beat predicting none (1.15 against 1.26 J/m²). The work functions of 41 faces, nearly all of elements, were 0.31 eV off, and 0.11 eV too low on average. Works between other compounds, and the distance, are unchecked. About a fifth of the library was added after this comparison: most of its magnets, ordered alloys and semimetals, every crystal of over 24 atoms, and those with Pr, Nd or a noble gas.", "properties": {"work of separation": {"bar": "missed, with an error in a change of 1.18 J/m², against a bar of 0.45 and 1.44 for predicting no change", "least_change_taken_as_resolved": "1.45 J/m²"}, "contact potential": {"bar": "missed, with an error in a change of 0.41 eV, against a bar of 0.30 and 0.82 for predicting no change", "least_change_taken_as_resolved": "0.45 eV"}}}, "warnings": ["The 4f electrons of Nd are held in the core, as for a trivalent atom, by pslibrary's PAW files with an added f projector that was set by agreement with VASP.", "Nothing tests how far the two crystals would react in time, or whether this interface could be grown. Other faces, endings or oxygen contents can give very different values."], "caution": "Some of these results are doubtful; see the notes after them.", "substrate": {"formula": "NdPt2", "space_group": "Fd-3m", "lattice_lengths_A": [7.74, 7.74, 7.74], "face": "(100)", "cells_in_the_ending": 1, "outer_planes_before_relaxing": "Pt, Nd at 1.0 Å, Pt₂ at 1.9 Å, Nd at 2.9 Å (the cut goes through a plane of Pt₂, and leaves it partly filled, with Pt)", "on_the_relaxed_bare_face": "each element's outermost atom lies at a depth of 0.0 Å for Pt and 0.4 Å for Nd", "bare_work_function_eV": 3.72}, "film": {"formula": "AuSn", "space_group": "P6_3/mmc", "lattice_lengths_A": [4.334, 4.334, 5.586], "face": "(10-10)", "cells_in_the_ending": 1, "outer_planes_before_relaxing": "Sn, Au₂ at 1.3 Å, Sn at 2.5 Å", "on_the_relaxed_bare_face": "each element's outermost atom lies at a depth of 0.0 Å for Sn and 1.1 Å for Au", "note": "The lattice lengths are the unstrained crystal's, and the bare levels the strained film's.", "bare_work_function_eV": 4.38}, "fit": "5 cells of AuSn(10-10) on 4 of NdPt₂(100), with [0001] along [011], in 119.8 Å² and 152 atoms; the film is strained by +1.0% and −2.0% in the plane and +0.4% along its normal", "values": {"work_of_separation_J_per_m2": 2.54, "shortest_distance_across_A": 2.59, "contact_potential_eV": 0.66}, "standard_errors": {}, "definitions": {"work_of_separation_J_per_m2": "The energy to part the interface into two relaxed slabs, with the film still strained.", "shortest_distance_across_A": "The shortest distance between an atom of the substrate and one of the film.", "contact_potential_eV": "The film's work function less the substrate's, on the bare faces that join."}, "search": ["the learned potential PET-MAD, with D3's dispersion, relaxed 30 placings of 3 pairs of endings, and has a work of separation of 2.62 J/m² for this one", "NdPt₂ ends, before relaxing and in one cell of its face, in Pt, Nd at 1.0 Å, Pt₂ at 1.9 Å, Nd at 2.9 Å (the cut goes through a plane of Pt₂, and leaves it partly filled, with Pt)", "AuSn ends, before relaxing and in one cell of its face, in Sn, Au₂ at 1.3 Å, Sn at 2.5 Å", "the potential has no spin, and was given La in place of Nd"], "other_endings": ["in the same DFT with NdPt₂ ending in Nd, Pt₂ at 1.0 Å, Nd at 1.9 Å, Pt₂ at 2.9 Å, which ranks 0.25 J/m² behind: contact potential +1.40 eV and work of separation 2.16 J/m², with a bare work function of 2.98 eV for NdPt₂ and Sn–Pt nearest across (its joined cell's furthest atom, of Sn, moved 0.28 Å)"], "bonding": "shortest distance across 2.59 Å (Sn–Pt, the film's atom first); contacts within 1.17 times their covalent radii and 0.7 Å of both atoms' shortest: Sn–Pt 15.0 per nm² at 2.59–3.15 Å, Au–Pt 7.5 per nm² at 2.79–3.16 Å, Au–Nd 9.2 per nm² at 3.03–3.43 Å, Sn–Nd 6.7 per nm² at 3.27–3.55 Å", "structure": {"cell_A": [[5.473, 0.0, 0.0], [0.0, 21.892, 0.0], [0.0, 0.0, 40.32]], "symbols": "Pt Nd Pt Pt Nd Pt Pt Nd Pt Pt Nd Pt Pt Nd Pt Pt Nd Pt Pt Nd Pt Pt Nd Pt Pt Nd Pt Pt Nd Pt Pt Nd Pt Pt Nd Pt Pt Nd Pt Pt Nd Pt Pt Nd Pt Pt Nd Pt Pt Nd Pt Pt Nd Pt Pt Nd Pt Pt Nd Pt Pt Nd Pt Pt Nd Pt Pt Nd Pt Pt Nd Pt Sn Au Au Sn Sn Au Au Sn Sn Au Au Sn Sn Au Au Sn Sn Au Au Sn Sn Au Au Sn Sn Au Au Sn Sn Au Au Sn Sn Au Au Sn Sn Au Au Sn Sn Au Au Sn Sn Au Au Sn Sn Au Au Sn Sn Au Au Sn Sn Au Au Sn Sn Au Au Sn Sn Au Au Sn Sn Au Au Sn Sn Au Au Sn Sn Au Au Sn", "substrate_atoms": 72, "positions_from_the_learned_potential_A": [[4.43, 21.88, 7.23], [0.18, 2.74, 7.53], [2.66, 1.35, 8.79], [2.65, 4.12, 8.78], [0.07, 0.01, 9.74], [1.35, 2.73, 10.73], [4.1, 2.74, 10.7], [2.77, 21.89, 11.69], [-0.0, 4.1, 12.7], [-0.0, 1.37, 12.7], [2.72, 2.8, 13.72], [4.11, 0.01, 14.62], [1.43, 0.02, 14.6], [5.46, 2.45, 15.78], [2.76, 1.38, 16.61], [2.59, 4.1, 16.64], [4.17, 0.08, 19.04], [4.24, 2.97, 18.6], [4.43, 5.46, 7.23], [0.18, 8.22, 7.53], [2.66, 6.82, 8.79], [2.65, 9.59, 8.78], [0.07, 5.48, 9.74], [1.35, 8.21, 10.73], [4.1, 8.21, 10.7], [2.77, 5.47, 11.69], [-0.0, 9.58, 12.7], [-0.0, 6.84, 12.7], [2.72, 8.15, 13.7], [4.09, 5.44, 14.68], [1.32, 5.47, 14.66], [5.46, 8.45, 15.75], [2.66, 6.84, 16.59], [2.68, 9.58, 16.56], [5.46, 5.45, 17.67], [4.34, 7.94, 18.52], [4.43, 10.93, 7.23], [0.18, 13.69, 7.53], [2.66, 12.29, 8.79], [2.65, 15.07, 8.78], [0.07, 10.95, 9.74], [1.35, 13.68, 10.73], [4.1, 13.69, 10.7], [2.77, 10.94, 11.69], [-0.0, 15.05, 12.7], [-0.0, 12.31, 12.7], [2.73, 13.76, 13.67], [4.11, 10.92, 14.59], [1.41, 10.95, 14.57], [0.02, 13.52, 15.67], [2.78, 12.33, 16.46], [2.61, 15.11, 16.7], [4.18, 10.79, 18.82], [4.3, 13.73, 18.39], [4.43, 16.41, 7.23], [0.18, 19.16, 7.53], [2.66, 17.77, 8.79], [2.65, 20.54, 8.78], [0.07, 16.42, 9.74], [1.35, 19.15, 10.73], [4.1, 19.16, 10.7], [2.77, 16.42, 11.69], [-0.0, 20.52, 12.7], [-0.0, 17.79, 12.7], [2.74, 19.09, 13.74], [4.06, 16.42, 14.69], [1.29, 16.43, 14.71], [0.03, 19.48, 15.81], [2.61, 17.85, 16.64], [2.76, 20.56, 16.62], [5.33, 16.47, 17.74], [4.32, 19.1, 18.49], [4.18, 17.74, 33.09], [2.8, 19.92, 31.94], [0.08, 19.92, 31.94], [1.44, 0.22, 30.83], [4.18, 19.92, 29.42], [2.81, 17.73, 28.27], [0.07, 17.73, 28.27], [1.44, 19.92, 27.02], [4.17, 17.73, 25.75], [2.76, 19.91, 24.56], [0.04, 19.89, 24.52], [1.41, 0.23, 23.27], [4.04, 20.08, 22.08], [2.84, 17.91, 20.7], [0.1, 18.0, 20.81], [1.5, 19.68, 18.92], [4.18, 0.22, 33.09], [2.8, 2.41, 31.94], [0.08, 2.41, 31.94], [1.44, 4.6, 30.83], [4.18, 2.41, 29.42], [2.81, 0.22, 28.27], [0.07, 0.22, 28.27], [1.44, 2.4, 27.02], [4.17, 0.22, 25.75], [2.83, 2.39, 24.44], [0.07, 2.41, 24.56], [1.3, 4.58, 23.3], [3.32, 3.29, 21.22], [1.48, 0.15, 20.54], [4.33, 0.93, 22.12], [1.46, 2.4, 18.82], [4.18, 4.6, 33.09], [2.8, 6.79, 31.94], [0.08, 6.79, 31.94], [1.44, 8.98, 30.83], [4.18, 6.79, 29.42], [2.81, 4.59, 28.27], [0.07, 4.6, 28.27], [1.44, 6.78, 27.02], [4.17, 4.6, 25.75], [2.84, 6.71, 24.27], [0.08, 6.84, 24.59], [1.52, 8.99, 23.22], [4.14, 6.38, 21.78], [2.67, 5.72, 19.43], [0.43, 4.35, 20.71], [1.59, 8.35, 18.81], [4.18, 8.98, 33.09], [2.8, 11.17, 31.94], [0.08, 11.17, 31.94], [1.44, 13.36, 30.83], [4.18, 11.16, 29.42], [2.81, 8.97, 28.27], [0.07, 8.97, 28.27], [1.44, 11.16, 27.02], [4.17, 8.97, 25.75], [2.8, 11.16, 24.6], [0.09, 11.19, 24.52], [1.39, 13.4, 23.25], [4.14, 10.91, 22.16], [1.63, 10.72, 20.56], [5.33, 8.65, 21.06], [1.36, 12.72, 18.62], [4.18, 13.36, 33.09], [2.8, 15.54, 31.94], [0.08, 15.55, 31.94], [1.44, 17.73, 30.83], [4.18, 15.54, 29.42], [2.81, 13.35, 28.27], [0.07, 13.35, 28.27], [1.44, 15.54, 27.02], [4.17, 13.35, 25.75], [2.8, 15.53, 24.51], [0.08, 15.59, 24.59], [1.45, 17.76, 23.23], [4.21, 15.82, 22.12], [3.11, 13.2, 21.08], [0.31, 14.14, 20.74], [2.47, 15.49, 19.46]], "relaxed_positions_A": [[4.43, 21.88, 7.23], [0.18, 2.74, 7.53], [2.66, 1.35, 8.79], [2.65, 4.12, 8.78], [0.07, 0.01, 9.74], [1.35, 2.73, 10.73], [4.1, 2.74, 10.7], [2.77, 21.89, 11.69], [0.0, 4.1, 12.7], [0.0, 1.37, 12.7], [2.73, 2.79, 13.68], [4.09, 0.01, 14.56], [1.41, 0.01, 14.58], [5.46, 2.47, 15.7], [2.76, 1.38, 16.51], [2.62, 4.1, 16.56], [4.17, 0.08, 18.95], [4.26, 2.99, 18.5], [4.43, 5.46, 7.23], [0.18, 8.22, 7.53], [2.66, 6.82, 8.79], [2.65, 9.59, 8.78], [0.07, 5.48, 9.74], [1.35, 8.21, 10.73], [4.1, 8.21, 10.7], [2.77, 5.47, 11.69], [0.0, 9.58, 12.7], [0.0, 6.84, 12.7], [2.73, 8.15, 13.66], [4.07, 5.44, 14.61], [1.31, 5.47, 14.62], [5.45, 8.47, 15.69], [2.69, 6.84, 16.5], [2.71, 9.58, 16.47], [5.5, 5.46, 17.5], [4.35, 7.96, 18.42], [4.43, 10.93, 7.23], [0.18, 13.69, 7.53], [2.66, 12.29, 8.79], [2.65, 15.07, 8.78], [0.07, 10.95, 9.74], [1.35, 13.68, 10.73], [4.1, 13.69, 10.7], [2.77, 10.94, 11.69], [0.0, 15.05, 12.7], [0.0, 12.31, 12.7], [2.74, 13.75, 13.63], [4.11, 10.93, 14.55], [1.42, 10.94, 14.53], [0.02, 13.49, 15.61], [2.79, 12.32, 16.39], [2.65, 15.1, 16.58], [4.18, 10.83, 18.76], [4.31, 13.78, 18.31], [4.43, 16.41, 7.23], [0.18, 19.16, 7.53], [2.66, 17.77, 8.79], [2.65, 20.54, 8.78], [0.07, 16.42, 9.74], [1.35, 19.15, 10.73], [4.1, 19.16, 10.7], [2.77, 16.42, 11.69], [0.0, 20.52, 12.7], [0.0, 17.79, 12.7], [2.73, 19.1, 13.68], [4.03, 16.43, 14.6], [1.27, 16.42, 14.67], [0.03, 19.46, 15.72], [2.63, 17.85, 16.55], [2.79, 20.56, 16.52], [5.38, 16.47, 17.54], [4.33, 19.09, 18.41], [4.2, 17.75, 32.97], [2.83, 19.94, 31.82], [0.11, 19.94, 31.82], [1.47, 0.23, 30.71], [4.2, 19.93, 29.3], [2.84, 17.74, 28.15], [0.1, 17.74, 28.15], [1.47, 19.93, 26.9], [4.2, 17.74, 25.63], [2.81, 19.91, 24.42], [0.09, 19.93, 24.38], [1.53, 0.23, 23.12], [4.13, 20.07, 21.95], [2.9, 17.92, 20.63], [0.16, 17.92, 20.64], [1.52, 19.64, 18.77], [4.2, 0.23, 32.97], [2.83, 2.42, 31.82], [0.11, 2.42, 31.82], [1.47, 4.61, 30.71], [4.2, 2.42, 29.3], [2.84, 0.23, 28.15], [0.1, 0.23, 28.15], [1.47, 2.42, 26.9], [4.2, 0.23, 25.63], [2.86, 2.42, 24.36], [0.1, 2.39, 24.39], [1.33, 4.59, 23.1], [3.34, 3.3, 21.13], [1.47, 0.1, 20.38], [4.42, 0.94, 21.99], [1.48, 2.43, 18.7], [4.2, 4.61, 32.97], [2.83, 6.8, 31.82], [0.11, 6.8, 31.82], [1.47, 8.99, 30.71], [4.2, 6.8, 29.3], [2.84, 4.61, 28.15], [0.1, 4.61, 28.15], [1.47, 6.8, 26.9], [4.2, 4.61, 25.63], [2.85, 6.71, 24.17], [0.11, 6.84, 24.44], [1.57, 9.01, 23.07], [4.14, 6.41, 21.65], [2.69, 5.71, 19.28], [0.4, 4.37, 20.52], [1.58, 8.32, 18.68], [4.2, 8.99, 32.97], [2.83, 11.18, 31.82], [0.11, 11.18, 31.82], [1.47, 13.37, 30.71], [4.2, 11.18, 29.3], [2.84, 8.99, 28.15], [0.1, 8.99, 28.15], [1.47, 11.17, 26.9], [4.2, 8.99, 25.63], [2.82, 11.19, 24.51], [0.11, 11.18, 24.36], [1.39, 13.41, 23.14], [4.1, 10.88, 22.06], [1.62, 10.73, 20.38], [5.34, 8.69, 20.93], [1.35, 12.74, 18.5], [4.2, 13.37, 32.97], [2.83, 15.56, 31.82], [0.11, 15.56, 31.82], [1.47, 17.75, 30.71], [4.2, 15.55, 29.3], [2.84, 13.36, 28.15], [0.1, 13.36, 28.15], [1.47, 15.55, 26.9], [4.2, 13.37, 25.63], [2.81, 15.55, 24.38], [0.09, 15.6, 24.49], [1.45, 17.77, 23.1], [4.22, 15.78, 22.0], [3.12, 13.2, 20.96], [0.34, 14.12, 20.63], [2.47, 15.53, 19.33]], "largest_force_eV_per_A": 0.029}, "notes_on_the_results": {"warnings": ["The joined cell has rearranged, moving an atom of Nd in NdPt₂ by 1.9 Å and an atom of Au in AuSn by 2.1 Å, and another search could end elsewhere.", "The crystals have begun to react or mix, and the values include that. These atoms have lost at least half of their shortest bonds to their own crystal, and are bonded to the other: 2 Nd of NdPt₂ (from Pt to Au)."]}, "run_times": ["structure search with the learned potential PET-MAD and D3 (152 atoms): 347 s on 16 vCPUs (AMD EPYC).", "r²SCAN+rVV10 relaxation of a slab in our DFT code, 5 runs (72 to 152 atoms): 227 to 1,931 s each on 16 vCPUs (AMD EPYC, Intel Xeon).", "r²SCAN+rVV10 single point of a slab in our DFT code, 2 runs (152 atoms): 255 to 342 s each on 60 vCPUs (AMD EPYC, Intel Xeon).", "r²SCAN+rVV10 single point of a slab in our DFT code, 3 runs (72 to 80 atoms): 132 to 144 s each on 16 vCPUs (AMD EPYC)."]}